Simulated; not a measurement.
{"formula": "CeCd2MnO6", "space_group": "P2_1/c", "property": "orbital make-up of the electronic states", "method": {"name": "r²SCAN+U (U = 1 eV on Ce and 1.7 eV on Mn), with Löwdin's projections of the states", "program": "dft", "known_error": "We haven't tested it with a U on an f shell, and without a U another choice of orbitals often changes a share by 10 to 60% of itself, and typically moves a centre by 0.1 eV, or by 0.3 for an early metal's d and 0.7 for a metal's p."}, "notes": ["The DFT code projects the states on free atoms' orbitals, made orthogonal by Löwdin's method, and our own script averages over energy, so counts and shares are approximate.", "A shell's centre is the mean energy of the middle 80% of its filled states, over all its element's atoms, and its marks are the means around their 10% and 90% points. Its count includes its share of the bonds, so a formally empty shell has one too.", "What a shell has below the lowest energy that is counted, as in the 2s bands of N, O and F, is left out, so its count can be short.", "In our tests against measurement (in arXiv:1505.05245 and arXiv:2007.11150), r²SCAN put the d states of Zn and Cd 1.6 to 3.2 eV too high.", "Energies are from the valence-band top, and states are counted down to −12 eV, or −17 for Cd 4d. A shell may have gaps between its marks, so its centre is a mean and needn't be a level. Weight in a distant band can pull a mark far out, and the centre too.", "The U lowers the filled states of the shell that it acts on and raises the empty ones, so these figures depend on its size.", "The shares of the highest filled and the lowest empty state are means over any states that are degenerate with them. Those within 0.3 eV can differ, since a flatter band nearby can outweigh that state.", "The rest of the states lies in shells that aren't named, such as most elements' outer s, or in no orbital, as between the atoms. Most metals' empty p shells aren't projected on, so their neighbours' counts and shares take in part of that weight.", "The d shell of Ce is wide enough to take in part of the neighbours' states, so its weight in the filled states can be too high.", "These states are calculated without spin–orbit coupling, which would split Ce 4f.", "The remaining notes are on the crystal's structure and ground state.", "In our tests on oxides, the gap in r²SCAN with a U missed measured ones by 0.5 eV on average, and was about as often too wide as too narrow.", "r²SCAN+U can choose the wrong magnetic order, or give one to a crystal that really has none."], "values": {"filled_shells": {"Ce 5d": {"electrons_per_atom": 1.6, "centre_eV": -3.17, "lower_mark_eV": -5.4, "upper_mark_eV": -1.1}, "Ce 4f": {"electrons_per_atom": 0.9, "centre_eV": -1.36, "lower_mark_eV": -3.3, "upper_mark_eV": -0.4}, "Cd 4d": {"electrons_per_atom": 9.9, "centre_eV": -6.65, "lower_mark_eV": -6.9, "upper_mark_eV": -5.4}, "Mn 3d": {"electrons_per_atom": 4.7, "centre_eV": -3.67, "lower_mark_eV": -5.2, "upper_mark_eV": -1.2}, "O 2p": {"electrons_per_atom": 4.9, "centre_eV": -2.1, "lower_mark_eV": -4.7, "upper_mark_eV": -0.4}}, "shares_within_0.3_eV_of_the_valence_band_top_percent": {"O 2p": 88, "Cd 4d": 4, "Ce 4f": 3, "Mn 3d": 2, "Ce 5d": 1, "the rest": 3}, "shares_within_0.3_eV_of_the_conduction_band_bottom_percent": {"Ce 4f": 80, "Mn 3d": 11, "O 2p": 6, "Ce 5d": 1, "the rest": 2}, "shares_of_the_highest_filled_state_percent": {"O 2p": 87, "Cd 4d": 5, "Ce 4f": 4, "Mn 3d": 2, "the rest": 3}, "shares_of_the_lowest_empty_state_percent": {"Ce 4f": 72, "Mn 3d": 17, "O 2p": 8, "the rest": 3}}, "structure": {"cell": {"a": 5.466, "b": 5.627, "c": 9.611, "beta": 124.18}, "sites": [["Ce", "2a", 0, 0, 0], ["Cd", "4e", 0.2581, 0.0446, 0.7472], ["Mn", "2d", 0.5, 0, 0.5], ["O", "4e", 0.1625, 0.059, 0.2739], ["O", "4e", 0.2659, 0.6777, 0.052], ["O", "4e", 0.3984, 0.2172, 0.0682]], "relaxed_in": "r²SCAN+U (U = 1 eV on Ce and 1.7 eV on Mn)", "starting_structure": "a calculated one from the Alexandria database"}, "ground_state": {"method": "r²SCAN+U", "program": "dft", "energy_above_hull_meV_per_atom": 108, "magnetic_order": "antiferromagnetic"}, "run_times": {"this_property": ["r²SCAN+U single point with density of states (20 atoms, 100 k-points, 700-point k-mesh for the density of states, spin-polarised): 4.3 min on 16 vCPUs (Intel Xeon)."]}}